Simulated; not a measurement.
{"formula": "LaHfSn", "space_group": "P4/nmm", "property": "relaxed structure and formation energy", "method": {"name": "r²SCAN", "program": "dft", "known_error": "On alloys and other crystals with few anions or none in our tests, it missed measured formation enthalpies by 0.05 eV per atom and volumes by 1.5% on average. Its competing phases and elements may have used any of our builds. Put on one zero, their energies agreed within 0.13 meV per atom in nine of ten, but about one magnetic run in fifty ended in another state."}, "notes": ["A learned potential took the relaxation's first steps, and DFT finished it. No distortion of lower symmetry was looked for, except any that an order of spins or orbitals brings, so the crystal may be unstable against one.", "The values with spin–orbit coupling rest on a further run, with no atom moved and the spins started along c. All the others leave it out.", "The hull is built from a list of measured and predicted phases of these elements, in the same method. Most of those were relaxed by a learned potential and then loosely by DFT, which in a few left the potential's cell as it was.", "In our tests the cohesive energies of 22 transition metals missed by 0.4 eV per atom on average, and a compound carries its elements' errors in proportion.", "The states at the Fermi level are averaged over about 0.1 eV.", "The formation energy is relative to double hcp La, hcp Hf and grey Sn.", "Our list of phases has no other structure of this formula, so none was compared.", "r²SCAN puts grey tin, the reference for Sn, about 0.1 eV per atom too far below white tin, the metal (against the real difference in Mehl et al., arXiv:2010.07168). So a metal's formation energy can be about 0.1 eV too high for each Sn atom, as our fit to measured intermetallics also finds, with a wide scatter. That changes its energy above the hull only where elemental Sn is a competing phase.", "r²SCAN can give a metal moments that are too large, or that the real one lacks, and can choose the wrong order."], "caution": "Some of these results are doubtful; see the notes after them.", "structure": {"origin_choice": 2, "cell": {"a": 4.462, "c": 8.678}, "sites": [["La", "2c", 0.25, 0.25, 0.3487], ["Hf", "2a", 0.75, 0.25, 0], ["Sn", "2c", 0.25, 0.25, 0.761]], "relaxed_in": "r²SCAN", "before_relaxation": {"source": "a calculated one from the Alexandria database", "space_group": "P4/nmm", "origin_choice": 2, "cell": {"a": 4.471, "c": 8.588}, "sites": [["La", "2c", 0.25, 0.25, 0.3454], ["Hf", "2a", 0.75, 0.25, 0], ["Sn", "2c", 0.25, 0.25, 0.7575]]}}, "values": {"formation_energy_eV_per_atom": -0.581, "energy_above_hull_meV_per_atom": 69, "cohesive_energy_eV_per_atom": 5.1, "band_gap_eV": 0.0, "states_at_fermi_level_per_eV_per_atom": 0.53, "unenhanced_sommerfeld_coefficient_mJ_per_K2_per_mol_of_atoms": 1.26, "density_g_per_cm3": 8.38, "volume_Å3_per_atom": 28.8, "magnetic_order": "ferromagnetic", "kind_of_order_is_decided_in_this_method": false, "net_moment_μB_per_formula_unit": 0.7, "formation_energy_with_spin_orbit_eV_per_atom": -0.583, "band_gap_with_spin_orbit_eV": 0.0, "states_at_fermi_level_with_spin_orbit_per_eV_per_atom": 0.51, "dimensions_of_bonding": 3, "is_polar": false, "nearest_neighbours_Å": {"Hf–Sn": 3.05, "La–Sn": 3.3}, "neighbours": {"La": "5 Sn (4 at 3.30 and 1 at 3.58 Å), 4 Hf at 3.76 Å and 4 La at 4.10 Å", "Hf": "4 Sn at 3.05 Å, 4 Hf at 3.16 Å and 4 La at 3.76 Å", "Sn": "4 Hf at 3.05 Å and 5 La (4 at 3.30 and 1 at 3.58 Å)"}, "lowest_mixture_of_other_formulas": [{"formula": "LaHf2Sn", "space_group": "Cmcm", "share_of_atoms": 0.491, "formation_energy_eV_per_atom": -0.502, "structure_is_by_analogy": true}, {"formula": "La4Sn3", "space_group": "I-43d", "share_of_atoms": 0.368, "formation_energy_eV_per_atom": -0.931, "structure_is_by_analogy": true}, {"formula": "Hf5Sn3", "space_group": "P6_3/mcm", "share_of_atoms": 0.14, "formation_energy_eV_per_atom": -0.433, "structure_is_from": "the Materials Project"}], "energy_above_that_mixture_meV_per_atom": 69}, "notes_on_the_results": {"notes": ["The magnetic order is undecided, since the lowest states are too close to rank with confidence."]}, "run_times": {"relaxation_and_ground_state": ["The learned potential PET-MAD, first guess at the structure, which DFT may not use (6 atoms): 16 s on 4 vCPUs (AMD EPYC).", "r²SCAN single point, 14 runs: from 9 s (6 atoms, 192 k-points, light settings) to 56 s (6 atoms, 512 k-points, spin-polarised) on 4 vCPUs (AMD EPYC), summing to 5.8 min.", "r²SCAN single point, 6 runs (spin-polarised, light settings): from 14 s (12 atoms, 96 k-points) to 24 s (12 atoms, 128 k-points) on 16 vCPUs (AMD EPYC), summing to 1.8 min.", "r²SCAN relaxation, 8 runs (spin-polarised): from 11 s (6 atoms, 216 k-points, 4 steps) to 47 s (12 atoms, 144 k-points, 5 steps) on 16 vCPUs (AMD EPYC), summing to 4.5 min.", "r²SCAN single point (6 atoms, 192 k-points, spin-polarised, light settings): 3.8 min on 4 vCPUs (AMD EPYC).", "r²SCAN single point with band energies (12 atoms, 256 k-points, bands at 100 k-points, spin-polarised): 50 s on 16 vCPUs (AMD EPYC).", "r²SCAN single point with density of states (12 atoms, 50 k-points, 400-point k-mesh for the density of states, spin-polarised): 27 s on 16 vCPUs (AMD EPYC).", "r²SCAN+SOC single point with density of states (12 atoms, 50 k-points, 400-point k-mesh for the density of states): 97 s on 16 vCPUs (AMD EPYC).", "Together these used 3.1 vCPU-hours."]}}